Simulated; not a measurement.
{"formula": "Sc2FeGe2", "space_group": "C2/m", "property": "magnetic ground state among collinear orders", "method": {"name": "r²SCAN", "program": "dft", "known_error": "On metals of V to Ni other than oxides and halides in our tests, it told rightly whether a magnet has a net moment or is an antiferromagnet in 82 of 96, made strong magnets' net moments 14% too large on average, and gave moments to 13 of 22 that have no magnetic order. Its competing phases and elements may have used any of our builds. Put on one zero, their energies agreed within 0.13 meV per atom in nine of ten, but about one magnetic run in fifty ended in another state."}, "notes": ["The moments are spins alone, and a site's is that within a sphere whose radius is about 0.4 of its atom's shortest bond.", "A label such as Sc1 counts that element's sites, in the structure's order.", "r²SCAN puts the magnetic metals Cr, Fe and Co too low in energy beside many of their compounds, so one that has been made can seem unstable, most of all where that element is among its competing phases.", "Plain r²SCAN's moments in the antiferromagnetic metals that we tested were about right where the measured ones are large, but 1 to 2 μB too high where those are about 2 μB or less. Plain r²SCAN also gives moments, small or large, to many metals that have no magnetic order."], "caution": "Some of these results are doubtful; see the notes after them.", "values": {"magnetic_order": "antiferromagnetic", "kind_of_order_is_decided_in_this_method": true, "net_moment_μB_per_formula_unit": 0.0, "site_moments_μB": {"Sc1": [0.05, -0.05], "Sc2": [0.04, -0.04], "Fe": [2.29, -2.29]}, "list_of_orders": [{"order": "the ground state's order (spins opposed in half of the Fe–Fe pairs at 3.15 Å, none at 5.09 Å and all at 6.34 Å)", "energy_meV_per_magnetic_atom": -13.7}, {"order": "spins opposed in none of the Fe–Fe pairs at 3.15 Å, none at 5.09 Å and all at 6.34 Å", "energy_meV_per_magnetic_atom": -4.3}, {"order": "parallel spins", "energy_meV_per_magnetic_atom": 0}, {"order": "spins opposed in all of the Fe–Fe pairs at 3.15 Å, all at 5.09 Å and none at 6.34 Å", "energy_meV_per_magnetic_atom": 3.7}]}, "structure": {"cell": {"a": 10.109, "b": 4.048, "c": 9.659, "beta": 117.89}, "sites": [["Sc", "4i", 0.0045, 0, 0.3296], ["Sc", "4i", 0.1838, 0, 0.1058], ["Fe", "4i", 0.2784, 0, 0.6371], ["Ge", "4i", 0.3538, 0, 0.4291], ["Ge", "4i", 0.4802, 0, 0.1217]], "relaxed_in": "r²SCAN", "starting_structure": "a calculated one, made by putting other elements into a structure from the Materials Project or the Crystallography Open Database and relaxing it with the learned potential PET-OMat"}, "ground_state": {"method": "r²SCAN", "program": "dft", "energy_above_hull_meV_per_atom": 38}, "notes_on_the_results": {"notes": ["By their coarse meshes of k-points, the list's energies can be several meV off.", "Spins are opposed in half of the Fe–Fe pairs at 3.16 Å and in all at 4.05 Å. The spins form (110) layers 1.6 to 2.1 Å apart, two up and two down.", "This is the lowest state found from 19 collinear starts. The list's distances and energies, per Fe, are from rougher runs with fewer k-points, on the structure relaxed from parallel spins. With the two compared states relaxed and with the full k-points, this state lies 45 meV per Fe below parallel spins. The list leaves out further states, from +8.3 up.", "In its magnetic order, a distortion strains the crystal by up to 0.2% and shifts atoms by up to 0.04 Å, which is averaged out in the structure that is given."]}}